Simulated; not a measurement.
{"formula": "InGaP2", "space_group": "R3m", "property": "elastic stiffness", "method": {"name": "r²SCAN, from the stresses under strains of about 1% with the atoms relaxed, at 0 K", "program": "dft", "known_error": "In our tests of r²SCAN on semiconductors and insulators without moments, the bulk modulus was typically 6% from the measured one (167 crystals), and the shear modulus 4%, mostly too high (57)."}, "notes": ["The constants are the independent ones, in Voigt's notation, with x along a and y in the plane of a and b.", "The first three moduli are a polycrystal's, as Hill's means of Reuss's and Voigt's bounds, and they give the sound speeds and the Debye temperature. The hydrostatic bulk modulus is a single crystal's, in the limit of zero pressure. The minimum conductivity is Cahill's estimate of what vibrations alone would carry in the same solid fully disordered, at high temperature, and isn't the crystal's.", "An elastically stable crystal can still have unstable vibrations."], "caution": "The crystal's structure or ground state is in some doubt; see the notes after the results.", "values": {"bulk_modulus_GPa": 75.4, "shear_modulus_GPa": 42.8, "young_modulus_GPa": 108, "poisson_ratio": 0.26, "elastically_stable": true, "elastic_constants_GPa": {"C11": 137, "C12": 45.3, "C13": 39.5, "C33": 157, "C44": 38.1, "C14": -12.1}, "density_g_per_cm3": 4.45, "hydrostatic_bulk_modulus_GPa": 75.4, "bulk_modulus_bounds_GPa": [75.4, 75.5], "shear_modulus_bounds_GPa": [40.8, 44.9], "universal_anisotropy_index": 0.51, "bulk_over_shear_modulus": 1.76, "young_moduli_along_x_y_z_GPa": [111, 111, 140], "linear_compressibilities_along_x_y_z_per_TPa": [4.6, 4.6, 4.06], "longitudinal_sound_speed_km_per_s": 5.45, "transverse_sound_speed_km_per_s": 3.1, "mean_sound_speed_km_per_s": 3.45, "debye_temperature_K": 361, "minimum_lattice_thermal_conductivity_W_per_m_K": 0.8}, "structure": {"cell": {"a": 4.014, "c": 19.761}, "sites": [["In", "3a", 0, 0, 0], ["Ga", "3a", 0, 0, 0.4997], ["P", "3a", 0, 0, 0.1293], ["P", "3a", 0, 0, 0.6187]], "relaxed_in": "r²SCAN", "starting_structure": "a calculated one from the Materials Project"}, "ground_state": {"method": "r²SCAN", "program": "dft", "energy_above_hull_meV_per_atom": 42, "magnetic_order": "none"}, "notes_on_the_results": {"notes": ["The remaining notes are on the crystal's structure and ground state.", "Another structure of this formula, one from Alexandria in space group I-42d, lies 30 meV per atom below the crystal.", "At its size, the gap in r²SCAN is typically 20 to 40% too narrow, by our tests, and can be under half the real one."]}, "run_times": {"this_property": ["r²SCAN relaxation in a fixed cell for the elastic constants, 4 runs (4 atoms, 196 k-points, 4 steps): 16 to 17 s each on 4 vCPUs, summing to 65 s."]}}